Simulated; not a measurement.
{"formula": "Ti4AuSiN2", "space_group": "P-6m2", "property": "Mössbauer parameters", "of": {"nucleus": "197Au"}, "method": {"name": "r²SCAN", "program": "dft", "known_error": "Those of linear gold(I) were 11 to 38% too small, and those of square-planar gold(III) up to 1.9 mm/s off, most of all where the measured one is near zero."}, "notes": ["Spin–orbit coupling is left out, which can move the gradients at and beside Au. In our tests it moved some heavy elements' by next to nothing, and Bi's in Bi₂Se₃ by over half.", "The line was fitted to shifts from −1.47 to +2.45 mm/s, so one outside that range may be further off."], "values": {"sites": {"Au": {"isomer_shift_mm_per_s": null, "quadrupole_splitting_mm_per_s": -3.32, "Vzz_1e21_V_per_m2": -31.3, "asymmetry": 0, "Vzz_axis": "along c"}}}, "structure": {"cell": {"a": 3.006, "c": 13.088}, "sites": [["Ti", "2g", 0, 0, 0.3473], ["Ti", "2h", "1/3", "2/3", 0.1711], ["Au", "1a", 0, 0, 0], ["Si", "1d", "1/3", "2/3", 0.5], ["N", "2i", "2/3", "1/3", 0.2564]], "relaxed_in": "r²SCAN", "starting_structure": "a calculated one from the Open Quantum Materials Database"}, "ground_state": {"method": "r²SCAN", "program": "dft", "energy_above_hull_meV_per_atom": 67, "magnetic_order": "none"}, "notes_on_the_results": {"notes": ["The parameters are for atoms at rest. Velocities are for the γ ray of 77.3 keV. The splitting has the sign of eQVzz, for the ground level's tabulated quadrupole moment Q of +547 mb (Stone, IAEA, INDC(NDS)-0833, 2021).", "At Au the isomer shift comes out as +3.63 mm/s.", "By Löwdin's projections in the DFT code, Au's d orbitals hold 9.59 electrons, and dxy + dx²−y² − (dxz + dyz)/2 − dz² is +0.08, with z along the axis of Vzz. These counts move charge from anions to cations, so they compare only between sites with like neighbours, and to about 0.03 electron. A positive imbalance makes Vzz more positive, but uneven p orbitals, which aren't counted, often outweigh it.", "The isomer shift is against a source in Pt, from the density at the nucleus by a straight line that is fitted to the measured shifts of 12 sites. It misses those by nearly a fifth of their range, so the shift isn't given as a value."]}, "run_times": {"this_property": ["r²SCAN single point with electric field gradients (8 atoms, 5,103 k-points): 1.8 min on 4 vCPUs (Intel Xeon).", "r²SCAN single point with electric field gradients on a coarser k-mesh as a check (8 atoms, 2,205 k-points): 33 s on 4 vCPUs (Intel Xeon).", "r²SCAN single point (8 atoms, 1,024 k-points): 19 s on 4 vCPUs (AMD EPYC).", "Together these used 10 vCPU-minutes."]}}